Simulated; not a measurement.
{"molecule": "RhCl(NH2)", "what": "The cross section and rate for the ionisation of amidochlororhodium by electrons, with its polarisability, in the gas", "formula": "H2ClNRh", "ligands": {"NH2": "amido"}, "about": "Each species is calculated as one molecule in vacuum, in its lowest form found. Molecules are chosen to fill series, and some have never been made.", "series": ["The ions of MCl(NH2), in the gas", "The ions of Rh(NH2)X, in the gas", "The ions of RhClX, in the gas", "The ions of RhClₙ(NH2), in the gas", "The ions of RhCl₂₋ₙ(NH2)ₙ, in the gas"], "method": {"structure": "The lowest form found of the neutral, a doublet, from starts that the learned potential OrbMol-v2 proposed. It was relaxed in ωB97X-D3(BJ), in PySCF.", "cross_section": "The binary-encounter-Bethe (BEB) model of Kim and Rudd (Phys. Rev. A 50, 3954), a formula with no fitted constant, on the binding and kinetic energies of Hartree–Fock orbitals from PySCF 2.15.1. Those are in def2-TZVP. The level with the largest share (72%) of the orbital that ωB97X-D3(BJ)'s ion lacks is moved to ωB97M-V's vertical ionisation energy, as is any that lies above that, and the others keep Hartree–Fock's energies, which are often too deep. The rates depend strongly on those levels, so they're rougher than the peak. It's the total over all the ions that a collision gives, but leaves out excitation followed by autoionisation. Orbitals of like energies are listed together. Atoms beyond Ne have that basis uncontracted, and SBKJC core potentials, after Huo and Kim (Chem. Phys. Lett. 319, 576). Ionisation from those cores is left out.", "on_G₀W₀'s_levels": "The same sum, on ωB97X-D3(BJ)'s orbitals in that basis, with their binding energies from PySCF's G₀W₀ (density-fitted, by analytic continuation), and with no level moved. Each estimates a band of the photoelectron spectrum, without spin–orbit coupling, though beyond about 20 eV a real band often breaks up into satellites. Levels that DFT puts deeper than 40 eV only keep DFT's energies, and are marked so. A level's make-up is Löwdin's, in the free atoms' orbitals. Each spin has levels of its own, which only roughly stand for the ion's multiplets.", "dipole_and_polarisability": "ωB97M-V without its VV10 term, in PySCF, with all electrons in x2c-TZVPPall and diffuse functions. The polarisability is the electronic part alone, from the dipole in small static fields."}, "checks_against_measurements": ["On 1 measured peak cross section of a transition metal's compound, BEB on Hartree–Fock's levels is off by 0.30 Å² (2.0%), but that is too few to judge. BEB on G₀W₀'s levels is off by 9.7%.", "The rates, and the cross sections away from the peak, aren't checked.", "On 23 measured first photoelectron bands of transition metals' compounds (mostly closed shells), G₀W₀ is off by a mean of 0.25 eV (2.6%) and at most 0.7 eV, which passes the limit of 5% that was set beforehand. Their deeper levels aren't checked.", "On 16 measured polarisabilities (of hydrides, halides, three metallocenes and OsO4), ωB97M-V is off by a mean of 0.31 Å³ (3.6%), which passes the limit of 6% that was set beforehand, as do its trends. It had no case like this one, so this counts as unchecked."], "doubts": ["Some of these results are doubtful; see the notes after them."], "vertical_ionisation_energy_eV": {"ωB97M-V": 9.02, "PBE0-D3(BJ)": 8.79, "r²SCAN-D4": 8.55, "B2GP-PLYP-D3(BJ)": 9.27, "CCSD(T)": 8.91}, "Hartree–Fock_orbitals_[binding_eV,kinetic_eV,electrons]": [[10.0, 44.2, 1], [10.2, 42.9, 1, "moved to the ionisation energy"], [10.2, 51.9, 1], [10.3, 37.3, 2], [11.4, 29.0, 1], [11.7, 76.0, 1], [11.8, 42.7, 1], [12.7, 75.9, 1], [12.8, 51.4, 1], [12.9, 39.6, 1], [13.1, 56.7, 1], [13.6, 61.7, 1], [14.4, 61.4, 1], [15.4, 49.6, 1], [16.9, 47.4, 1], [17.3, 52.9, 1], [19.2, 37.2, 2], [27.4, 15.5, 2], [30.5, 49.9, 1], [32.6, 53.7, 1], [63.4, 65.2, 3], [66.4, 64.8, 3], [101.2, 43.3, 1], [103.6, 43.1, 1], [424.9, 602.0, 2]], "BEB_cross_section_Å²": {"10 eV": 0.0684, "12 eV": 0.653, "15 eV": 2.08, "20 eV": 4.48, "30 eV": 7.74, "50 eV": 10.4, "70 eV": 11.1, "100 eV": 10.9, "200 eV": 8.83, "500 eV": 5.3, "1000 eV": 3.24}, "its_peak": {"eV": 77, "Å²": 11.1}, "BEB_rate_coefficient_for_Maxwellian_electrons_m³_per_s": {"kT = 2 eV": {"value": 3.5e-16, "with_the_methods'_highest_and_lowest_ionisation_energies": [3.4e-16, 3.9e-16]}, "kT = 3 eV": {"value": 2.7e-15, "with_the_methods'_highest_and_lowest_ionisation_energies": [2.6e-15, 2.9e-15]}, "kT = 5 eV": {"value": 1.6e-14, "with_the_methods'_highest_and_lowest_ionisation_energies": [1.6e-14, 1.7e-14]}, "kT = 10 eV": {"value": 8e-14, "with_the_methods'_highest_and_lowest_ionisation_energies": [8e-14, 8.2e-14]}}, "on_G₀W₀'s_levels": {"G₀W₀_levels_[binding_eV,kinetic_eV,electrons,make-up]": [[9.0, 59.6, 2, "60% Rh 4d, 32% Cl 3p"], [9.1, 55.5, 1, "44% Rh 4d, 23% Cl 3p"], [9.4, 54.0, 1, "50% Cl 3p, 49% Rh 4d"], [9.6, 73.5, 1, "94% Rh 4d"], [9.8, 56.3, 1, "62% Rh 4d, 20% Cl 3p"], [10.2, 74.2, 1, "95% Rh 4d"], [11.2, 31.9, 2, "60% Cl 3p, 31% N 2p"], [11.4, 40.1, 1, "42% Cl 3p, 30% Rh 4d"], [11.5, 46.3, 1, "41% Rh 4d, 31% Cl 3p"], [11.6, 41.6, 1, "54% Cl 3p, 44% Rh 4d"], [11.8, 44.5, 1, "50% Rh 4d, 48% Cl 3p"], [12.5, 39.5, 1, "50% Cl 3p, 30% Rh 4d"], [12.8, 45.1, 1, "41% Cl 3p, 39% Rh 4d"], [14.9, 48.7, 1, "60% N 2p, 24% Rh 4d"], [15.2, 51.4, 1, "52% N 2p, 33% Rh 4d"], [17.2, 37.3, 2, "63% N 2p, 29% H 1s"], [23.7, 15.8, 2, "92% Cl 3s"], [27.0, 52.3, 2, "63% N 2s, 28% H 1s"], [56.9, 65.4, 4, "100% Rh 4p", "DFT's"], [58.0, 65.1, 2, "98% Rh 4p", "DFT's"], [90.6, 43.9, 2, "99% Rh 4s", "DFT's"], [393.1, 601.5, 2, "100% N 1s", "DFT's"]], "BEB_cross_section_Å²": {"10 eV": 0.219, "12 eV": 1.08, "15 eV": 2.99, "20 eV": 5.87, "30 eV": 9.57, "50 eV": 12.5, "70 eV": 13.1, "100 eV": 12.7, "200 eV": 10.2, "500 eV": 6.08, "1000 eV": 3.7}, "its_peak": {"eV": 74, "Å²": 13.1}, "BEB_rate_coefficient_for_Maxwellian_electrons_m³_per_s": {"kT = 2 eV": 5.5e-16, "kT = 3 eV": 3.9e-15, "kT = 5 eV": 2.2e-14, "kT = 10 eV": 1e-13}, "agreement": "Its first level, at 8.92 eV, is 1% below ωB97M-V's vertical ionisation energy without its spin–orbit shift. Its peak is 18% above that on Hartree–Fock's levels, and its rate at kT = 3 eV is 44% above theirs."}, "in_ωB97M-V": {"dipole_moment_D": 3.38, "mean_polarisability_Å³": 9.33}, "atoms_in_ωB97X-D3(BJ)_Å": "Rh 0.000 0.000 0.000; Cl 1.080 1.731 -0.862; N -1.827 -0.247 0.135; H -2.362 -0.371 -0.719; H -2.352 0.358 0.760", "notes_on_the_results": {"doubts": ["The methods disagree on the spin of RhCl(NH2): the quartet is lower in PBE0-D3(BJ) and r²SCAN-D4, by up to 0.05 eV. The relaxed RhCl(NH2) is taken as the doublet in every method.", "In the reference determinant of CCSD(T), RhCl(NH2)⁺ at the neutral's structure is a mixture of spins (⟨S²⟩ is 2.40, against 2.00 for a pure triplet), which makes CCSD(T) and B2GP-PLYP-D3(BJ) less sure."]}, "run_times": ["ωB97X-D3(BJ) relaxations of a neutral species, with its vibrations, and its single points in four functionals and with spin–orbit coupling, and its ions at that structure, its Hartree–Fock orbitals and its dipole in small fields, in PySCF (5 atoms): 985 s on 4 vCPUs (AMD EPYC).", "ωB97X-D3(BJ) single points of a neutral and its cation, with the neutral's Hartree–Fock orbitals and G0W0 levels, in PySCF (5 atoms): 40 s on 4 vCPUs (AMD EPYC)."]}